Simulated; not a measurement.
{"film": "amorphous Ga₂O₃", "defect": "one H in an oxygen vacancy", "method": "Plane-wave PAW DFT in VASP 6.6.1, with the potentials In_d, Ga_d_GW, Zn, O and H, at 450 eV, in a periodic amorphous cell of about 72 metal atoms, made self-consistent at the one k-point (¼, ¼, ¼). Each run begins with a rough one in PBEsol, which in a charged cell gives a BRMIX warning, as it starts from neutral atoms. Every run is a single point at a structure that r²SCAN relaxed in our DFT code, in a cell that a learned potential had quenched. A defect's structure is a minimum from a search about one site. It needn't be the lowest there, nor its charge the stable one. The cell has one defect for about 100 O, and a uniform background cancels any charge. Its O are matched to the perfect film's by the least movement, which also names any vacant site, and a distance from the defect is from the nearest of that site and its H. r²SCAN and LAK are meta-GGAs, and HSE06 is a screened hybrid. A quadrupole coupling, as NMR sees it, is C_Q = eQV_zz/h, where V_zz is the largest principal value in size of the electric field gradient at the nucleus, with the atoms at rest and no spin. η is that tensor's asymmetry, from 0 to 1, and near 1 the sign of C_Q means little. Q is 2.85783 for ²H, −25.58 for ¹⁷O, 772 for ¹¹⁵In, 107 for ⁷¹Ga and 122 for ⁶⁷Zn, in mb (Pyykkö, Mol. Phys. 116, 1328, 2018), the last good to 8%. The cores are frozen, so their polarisation is left out. The atoms described are any H, any hydroxyl's O, the nearest metal to any H on metal and, where electrons are trapped, the nearby metal or pair of metals whose spheres gain most s electrons in r²SCAN. Beside an H, those must also match the metals that hold the electrons in our DFT code. If that leaves no O or no metal, the most changed one is added, which is that within 4 Å whose 1s level the defect moves most, up or down. In, Ga and Zn count as bonded to O within 2.65, 2.35 and 2.5 Å, and to H within 2.45, 2.2 and 2.25, and H to O within 1.3.", "film's_making": "The film is modelled by 8 cubic, periodic and stoichiometric cells of 180 atoms, with no surface and no hydrogen of their own. A learned potential cooled each from a melt, at 10 K/ps from 1,900 to 700 K, at no pressure. r²SCAN relaxed the cells to zero pressure, though a cube keeps a shear stress of about 1 GPa, and aged them: it put a vacancy (neutral, and +2) or a proton at each O, or a hydride beside each metal atom, relaxed, undid that and relaxed again, and kept any form that was over 0.04 eV lower with no O–O or metal–metal bond. A wider search can still find lower ones. A sputtered or ALD film isn't made so, and its structure may differ.", "known_errors": "Against PySCF's r²SCAN with all electrons in 11 small molecules, the gradients at In, Ga and Zn were on average 10 to 12% too small with the usual potentials, and 2 to 4% with semicore ones, which free the next s and p shells. With either they were about 4% too small at O, and 3% too large at H. In four cells of amorphous InGaZnO₄, semicore potentials raised In's by 10%, Ga's by 9% and Zn's by 4%. No value here is corrected for that. In five defects' cells with the usual potentials, a cutoff of 600 eV or four k-points moved an element's in r²SCAN by under 1% on average. No larger cell was tried, and no second code has repeated a film.", "lab_check": "Against seven measured couplings of Zn, Ga and O in crystalline oxides and hydroxides, r²SCAN's median miss was 20%, which misses our bar of 15%, LAK's 20% and HSE06's 18%. r²SCAN's were 20 to 26% too small at three Ga, 43% at the one Zn, and up to 17% too large at three O. With semicore potentials, which we tried afterwards, its median miss was 18%. We found none at In or H, or in a film.", "series": "Quadrupole couplings: single H atoms in oxygen vacancies in amorphous Ga₂O₃", "cell": {"name": "cell 6, site 126", "atoms_with_no_defect": "Ga72 O108", "side_Å": 12.91, "film's_density_g/cm³": 5.26}, "charge": "+1", "hydrogen_is": "H on metal", "metals_about_the_vacant_site_in_the_perfect_film": "Ga3", "atoms_within_4_Å_of_the_defect_or_described_below,_by_their_numbers_in_this_cell,_xyz_in_Å": "the vacant site: -0.34 -0.04 -0.22; H 179: 0.00 0.00 0.00; Ga 49: -0.35 -0.44 1.48; Ga 45: 0.80 1.33 -0.94; O 118: 0.38 -0.19 -2.19; Ga 52: -0.80 -1.56 -1.87; O 122: 0.12 2.61 0.35; O 168: -2.51 -1.21 -1.26; O 78: -2.22 -0.35 1.68; O 136: 0.33 0.91 2.54; O 133: 0.20 -2.15 1.77; O 123: 2.66 1.06 -0.75; O 124: 0.23 -2.86 -1.05; Ga 60: -3.31 -0.24 0.19; O 148: -3.15 1.44 -0.55; O 163: 0.46 2.33 -2.41; Ga 28: -0.34 2.72 2.19; Ga 30: -0.33 -3.66 0.67; Ga 22: 0.43 0.52 -3.93; O 138: 3.10 -1.85 -1.31; O 131: 3.68 -0.63 1.14; O 103: -2.23 -3.43 0.60; O 76: -2.20 2.51 2.22", "nuclei": [{"nucleus": "²H of atom 179", "is": "an H on metal", "neighbours_(and_how_many_O_each_metal_has)": "Ga at 1.58 Å (3 O), Ga at 1.81 Å (4 O); nearest O at 2.23 and 2.63 Å", "C_Q_MHz": {"r²SCAN": 0.094, "LAK": 0.098, "HSE06": 0.096}, "η": {"r²SCAN": 0.22, "LAK": 0.23, "HSE06": 0.22}}, {"nucleus": "¹⁷O of atom 118", "is": "the most changed O within 4 Å", "neighbours_(and_how_many_O_each_metal_has)": "Ga at 1.83 Å (4 O), Ga at 1.88 Å (4 O), Ga at 2.02 Å (4 O); H at 2.23 Å", "from_the_defect_Å": 2.1, "in_the_perfect_film": "Ga at 1.81 Å (4 O), Ga at 1.86 Å (5 O), Ga at 2.15 Å (5 O)", "moved_from_there_Å": 0.39, "in_the_perfect_film_in_r²SCAN": {"C_Q_MHz": 3.57, "η": 0.76}, "C_Q_MHz": {"r²SCAN": 5.14, "LAK": 4.78, "HSE06": 5.36}, "η": {"r²SCAN": 0.37, "LAK": 0.38, "HSE06": 0.37}}, {"nucleus": "⁷¹Ga of atom 49", "is": "the nearest metal to an H on metal", "neighbours": "O at 1.82, 1.84 and 1.88 Å; H at 1.58 Å; nearest metal Ga at 3.03 Å", "from_the_defect_Å": 1.58, "in_the_perfect_film": "O at 1.79, 1.82, 1.85 and 1.89 Å; nearest metal Ga at 3.03 Å", "moved_from_there_Å": 0.12, "in_the_perfect_film_in_r²SCAN": {"C_Q_MHz": 11.8, "η": 0.6}, "C_Q_MHz": {"r²SCAN": -11.3, "LAK": -11.4, "HSE06": -11.9}, "η": {"r²SCAN": 0.71, "LAK": 0.69, "HSE06": 0.66}}], "other_atoms_within_4_Å": {"columns": "the atom (and its neighbours), its distance from the defect in Å, C_Q in MHz in the perfect film in r²SCAN, the same here in r²SCAN, LAK and HSE06, and η here in r²SCAN", "rows": ["Ga 45 (4 O and 1 H, was 5 O) 1.81 -21.5 -15.2 -15.2 -15.8 0.85", "Ga 52 (4 O, was 5 O) 2.29 -11.8 11.6 11.6 11.8 0.65", "O 122 (Ga3) 2.63 5.92 5.83 5.41 6.05 0.57", "O 168 (Ga3) 2.67 6.30 6.82 6.44 6.98 0.28", "O 78 (Ga3) 2.69 5.72 5.88 5.57 6.03 0.23", "O 136 (Ga3) 2.72 4.57 4.72 4.40 4.87 0.43", "O 133 (Ga3) 2.79 4.64 4.86 4.52 5.04 0.56", "O 123 (Ga3) 2.96 6.31 6.34 5.96 6.53 0.32", "O 124 (Ga3) 2.99 6.06 6.31 5.93 6.50 0.33", "Ga 60 (4 O) 3.01 8.1 14.5 14.7 15.0 0.64", "O 148 (Ga3) 3.19 5.43 4.93 4.55 5.13 0.54", "O 163 (Ga2) 3.32 -4.63 4.37 4.04 4.57 0.89", "Ga 28 (5 O, was 4 O) 3.50 -21.7 -20.5 -20.8 -21.3 0.62", "Ga 30 (5 O) 3.73 19.0 17.9 18.0 18.5 0.55", "Ga 22 (4 O) 3.83 -18.9 -14.9 -15.1 -15.2 0.35", "O 138 (Ga3) 3.84 5.60 5.66 5.20 5.90 0.43", "O 131 (Ga3) 3.91 4.81 4.71 4.29 4.90 0.64", "O 103 (Ga3) 3.97 5.44 5.50 5.19 5.63 0.27", "O 76 (Ga3) 3.99 4.02 4.13 3.81 4.32 0.44"]}, "run_times": ["r²SCAN ground state, with core levels and field gradients, in VASP, 2 runs (180 atoms): 647 to 677 s each on 16 vCPUs (AMD EPYC).", "LAK ground state, with core levels and field gradients, in VASP (180 atoms): 670 s on 16 vCPUs (Intel Xeon).", "HSE06 ground state, with core levels and field gradients, in VASP (180 atoms): 3,074 s on 16 vCPUs (Intel Xeon)."]}